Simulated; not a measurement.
{"formula": "Rb2KPu3O12", "space_group": "R-3m", "property": "Bader charges", "method": {"name": "r²SCAN+U (U = 1 eV on Pu), with Bader's analysis of the density", "program": "our DFT code", "known_error": "In our tests on over 100 crystals, our DFT code's and VASP's mean charges of an element differed by 0.01 e in the median, and by about 0.3 e at most, in perchlorates, where our DFT code's match a calculation with all the electrons."}, "notes": ["Sites are numbered by element in the order of the structure's list, and are given only where an element's atoms differ by 0.05 e or more.", "A Bader charge is not an oxidation state: in a salt it's usually smaller, and in an alloy it also counts how the atoms share the space.", "Our own script averages the atoms' charges, and gives any maximum of the density on a bond between two like atoms of a non-metal or metalloid to those atoms.", "The values leave out spin–orbit coupling.", "The remaining notes are on the crystal's structure and ground state.", "With spin–orbit coupling a gap in r²SCAN+U is usually too narrow, so it needn't be nearer the real one than the gap without.", "r²SCAN+U can choose the wrong magnetic order, or give one to a crystal that really has none."], "caution": "The crystal's structure or ground state is in some doubt; see the notes after the results.", "structure": {"cell": {"a": 7.922, "c": 17.383}, "sites": [["Rb", "6c", 0, 0, 0.3944], ["K", "3a", 0, 0, 0], ["Pu", "9d", 0.5, 0, 0.5], ["O", "18h", 0.1286, 0.8714, 0.1439], ["O", "18h", 0.1366, 0.8634, 0.7332]], "relaxed_in": "r²SCAN+U (U = 1 eV on Pu)", "starting_structure": "a calculated one from the Alexandria database"}, "values": {"mean_charges_e": {"Rb": 0.92, "K": 0.88, "Pu": 2.8, "O": -0.93}, "charges_of_unlike_sites_e": {"O1": -1.02, "O2": -0.84}, "mean_basin_volumes_Å3": {"Rb": 28.1, "K": 18.8, "Pu": 13.2, "O": 16.4}}, "ground_state": {"method": "r²SCAN+U", "program": "our DFT code", "energy_above_hull_meV_per_atom": 54, "magnetic_order": "ferrimagnetic", "kind_of_order_is_decided_in_this_method": false}, "notes_on_the_results": {"notes": ["The remaining notes are on the crystal's structure and ground state.", "The ground state's moments on plutonium are the spins alone, without the orbital moments that spin–orbit coupling brings. The real moments on plutonium, and their order, may be quite different, or they may vanish.", "The magnetic order is undecided, since the lowest states are too close to rank with confidence."]}, "run_times": {"this_property": ["Our DFT code, r²SCAN+U single point with Bader charges (18 atoms, 196 k-points, spin-polarised): 2.8 min on 16 vCPUs (Intel Xeon)."]}}